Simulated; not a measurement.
{"material": "amorphous SiO₂/largely crystalline HfO₂ with an oxide layer of 75% Ba and 25% Ge", "family": "dipole layers between amorphous silica and largely crystalline hafnia", "design": {"dopant": "Ba", "codopant": "Ge", "share": 25}, "added_cations_1e14_per_cm2": {"Ba": 5.44, "Ge": 1.81}, "method": "Learned potentials made this structure. NEP89 quenched the two films, and PET-MAD relaxed them, and then, with every mass set to 25 u, melted the middle of the stack at 5000 K, held it at 3200 K for 4.5 ps, cooled it to 1400 K in 9 ps and then to 100 K, and relaxed it. r²SCAN at 500 eV (PAW, Γ point, dipole correction) then relaxed it for up to 12 steps, towards 0.12 eV/Å. Atoms tagged 0 stayed where the potentials put them, and those tagged 2 moved as one body. The undoped stacks' and crystalline oxides' values were calculated beforehand in the DFT code, with the same PAW files. A threshold shift is the vacuum step of a blank, which is the same stack with a layer of HfO₂, less this stack's.", "check_against_measurements": "This method missed its check: for six elements, differences between mean shifts were 0.32 V off, where 0.25 was allowed and predicting no change gives 0.44. That supports a large change's direction, and not its size. The other quantities are unchecked. No measured shift was compared for Ba. No measured shift was compared for Ge.", "limits": "There is no silicon channel, gate metal or fixed charge, and the layer was put at the interface by hand. The potentials have no explicit long-range electrostatics. PET-MAD's energies favour large dipoles more than r²SCAN's do, so it probably exaggerates differences between layers. The slab's free faces can set its gap. The melt's height is fixed by an assumed volume for each oxide, which the added thickness mostly repeats.", "note": "This is one small glass. Its step scatters from glass to glass by 0.6 to 1.2 V, depending on the layer, so only the mean of many is a prediction. A state's shares are as the DFT code divides it among the atoms, and another division would give other shares.", "zero_of_the_shifts": "The blank only adds HfO₂ to HfO₂, which should shift nothing, yet its vacuum step lies 0.26 ± 0.05 V from that of the stack with no layer, for an unknown cause. So the zero of these shifts is unsure by about that much, and those from the blank were mostly more negative than the measured ones.", "threshold_shift_of_all_cells_V": {"mean": -1.152, "standard_error": 0.093, "cells": 126, "mean_from_the_stack_with_no_layer": -0.889}, "r2SCAN": {"vacuum_step_hafnia_less_silica_eV": 1.092, "slab_gap_eV": 3.041, "highest_filled_state_shares": {"O": 0.92, "Si": 0.0, "Hf": 0.03, "Ba": 0.05, "Ge": 0.0}, "lowest_empty_state_shares": {"O": 0.69, "Si": 0.27, "Hf": 0.0, "Ba": 0.03, "Ge": 0.0}, "threshold_shift_V": -2.947, "largest_force_left_eV_per_angstrom": 0.208, "dopants": {"Ba": {"effective_coordination_number": 4.83, "oxygen_bond_angstrom": 2.618, "share_of_its_oxygens_on_Si": 0.43, "share_of_its_oxygens_on_Hf": 0.57}, "Ge": {"effective_coordination_number": 4.05, "oxygen_bond_angstrom": 1.786, "share_of_its_oxygens_on_Si": 0.22, "share_of_its_oxygens_on_Hf": 0.56}}, "Si_O_Si_bridges": 44, "oxygens_on_one_Si": 8, "O_O_bonds": 0}, "structure_from_the_learned_potentials": {"cell_angstrom": [10.5, 10.5, 29.0], "elements": "O O O O O O O O O O Si O O Si O Si O Si Si Si O O Si O Si Si O O O O O O O O O Si Si Si Si O O O O Si Si Si Si O O O O O O Si O Si Si Si O Si Si O O O Si O O O O O O O Hf O O Hf O O O Hf Hf O Hf O Hf Hf Hf Hf O Hf O O Hf O O O Hf Hf Hf O O O O O O O O O O O O Hf Hf O Hf Hf O O O Hf O O Hf O O O O O Hf O O O O O O Hf O O Hf O O O O Hf O O Ba Ba Ge O Ba O O Ba Ge Ba Ba O O O O O", "tags": "000000101001100110010111001110000001011111110011010100101011101010111111111211222211112211212122112222211112221211221211111121212122122122112222111111111111111111", "positions_angstrom": [[5.554, 1.892, 5.977], [6.562, 4.452, 5.468], [10.26, 9.547, 7.414], [0.335, 1.472, 8.533], [4.855, 10.169, 7.341], [3.696, 0.195, 5.0], [8.207, 4.135, 9.522], [0.95, 10.071, 5.087], [3.584, 7.344, 13.47], [6.982, 8.707, 7.442], [5.445, 3.518, 6.271], [4.498, 2.58, 16.336], [2.922, 0.736, 11.7], [2.313, 3.588, 5.904], [0.058, 5.784, 7.68], [3.439, 7.677, 9.396], [1.098, 5.262, 12.927], [0.138, 5.9, 6.065], [1.889, 1.726, 8.137], [4.463, 6.977, 12.208], [4.656, 7.613, 8.246], [2.073, 7.111, 8.758], [3.34, 1.472, 16.596], [7.124, 3.805, 11.901], [2.177, 0.62, 5.461], [10.296, 10.442, 8.743], [1.809, 1.909, 16.499], [1.888, 3.144, 11.409], [9.852, 3.623, 11.644], [8.821, 9.131, 5.384], [3.919, 3.954, 5.813], [5.776, 3.847, 7.861], [0.394, 7.495, 5.715], [2.238, 0.575, 7.069], [6.264, 9.827, 5.201], [6.571, 8.893, 10.963], [7.304, 8.705, 5.829], [3.179, 2.392, 12.063], [0.692, 6.301, 9.056], [3.596, 0.049, 15.73], [9.04, 10.303, 9.775], [5.941, 5.106, 9.965], [3.341, 9.211, 9.946], [0.86, 4.392, 11.615], [7.601, 5.665, 5.911], [6.919, 4.729, 8.665], [9.072, 10.111, 11.443], [5.631, 8.162, 12.082], [7.612, 5.646, 7.533], [3.748, 6.839, 10.748], [9.173, 5.46, 5.464], [9.508, 8.49, 11.802], [2.057, 3.175, 7.452], [10.387, 9.056, 5.871], [1.028, 10.028, 9.852], [5.102, 0.3, 5.857], [5.628, 4.328, 11.377], [5.566, 8.991, 8.207], [0.92, 5.178, 10.175], [2.52, 0.081, 10.236], [8.492, 4.318, 11.127], [7.103, 7.134, 5.374], [5.141, 5.482, 12.44], [1.957, 2.213, 5.038], [8.977, 7.31, 10.797], [1.336, 4.87, 5.555], [5.845, 9.558, 9.701], [7.515, 7.755, 10.296], [4.577, 3.08, 11.412], [10.05, 7.303, 9.616], [2.895, 1.39, 9.338], [7.436, 9.994, 11.795], [4.899, 2.965, 18.649], [3.583, 1.277, 18.213], [4.657, 8.057, 16.512], [1.336, 7.218, 22.467], [8.324, 6.982, 20.304], [8.279, 4.418, 20.064], [8.336, 5.853, 23.943], [10.086, 4.554, 23.572], [4.838, 1.969, 22.47], [4.838, 5.85, 23.939], [9.998, 5.585, 19.883], [8.341, 1.709, 20.273], [1.35, 8.036, 18.617], [8.262, 8.248, 18.62], [6.584, 9.802, 23.569], [6.589, 4.557, 23.57], [8.341, 3.342, 16.359], [6.608, 0.338, 19.83], [6.585, 8.33, 22.177], [1.218, 4.434, 19.83], [1.335, 1.968, 22.471], [1.233, 9.625, 19.855], [1.335, 8.658, 23.992], [8.334, 0.6, 23.946], [4.927, 8.136, 18.711], [10.098, 0.532, 19.774], [10.084, 9.804, 23.57], [3.087, 3.079, 22.186], [10.086, 3.08, 22.184], [8.333, 8.659, 23.989], [4.84, 3.41, 23.996], [1.293, 6.928, 20.336], [8.494, 8.173, 16.335], [4.81, 4.406, 20.141], [6.604, 1.685, 18.314], [4.833, 0.6, 23.942], [10.086, 8.329, 22.18], [3.086, 8.331, 22.18], [3.067, 6.846, 18.488], [8.336, 7.218, 22.465], [3.021, 5.402, 19.875], [1.727, 8.036, 16.294], [4.835, 7.218, 22.465], [3.087, 4.554, 23.572], [1.409, 1.602, 20.3], [1.337, 5.849, 23.94], [4.896, 6.933, 20.341], [6.56, 5.525, 19.867], [1.073, 4.409, 16.232], [3.117, 3.98, 18.275], [1.111, 3.385, 17.923], [9.84, 4.468, 18.174], [8.337, 3.411, 23.996], [8.405, 9.71, 20.013], [10.083, 5.801, 21.984], [3.071, 9.331, 18.211], [8.336, 1.967, 22.472], [4.836, 1.716, 20.333], [1.336, 3.407, 23.999], [3.079, 0.552, 21.985], [6.469, 4.217, 18.247], [3.086, 5.803, 21.986], [10.082, 0.551, 21.986], [3.023, 0.287, 19.903], [4.836, 8.658, 23.993], [6.583, 0.552, 21.986], [8.265, 3.059, 18.403], [4.791, 9.665, 20.08], [1.333, 0.599, 23.944], [6.588, 5.802, 21.982], [6.589, 3.08, 22.183], [3.085, 9.805, 23.57], [8.756, 5.892, 11.537], [9.922, 0.534, 12.354], [6.402, 8.873, 14.938], [1.183, 8.374, 13.454], [3.175, 8.97, 16.459], [9.883, 9.695, 17.932], [9.461, 5.63, 16.011], [10.084, 1.929, 18.305], [0.151, 9.967, 15.083], [6.694, 2.28, 15.08], [9.358, 9.766, 16.201], [3.127, 4.885, 15.002], [0.358, 1.938, 14.284], [6.623, 6.919, 18.365], [10.068, 7.057, 18.373], [3.153, 2.582, 13.637], [8.035, 0.257, 15.601], [6.552, 9.411, 18.292]]}, "structure_after_r2SCAN": {"cell_angstrom": [10.5, 10.5, 29.0], "elements": "O O O O O O O O O O Si O O Si O Si O Si Si Si O O Si O Si Si O O O O O O O O O Si Si Si Si O O O O Si Si Si Si O O O O O O Si O Si Si Si O Si Si O O O Si O O O O O O O Hf O O Hf O O O Hf Hf O Hf O Hf Hf Hf Hf O Hf O O Hf O O O Hf Hf Hf O O O O O O O O O O O O Hf Hf O Hf Hf O O O Hf O O Hf O O O O O Hf O O O O O O Hf O O Hf O O O O Hf O O Ba Ba Ge O Ba O O Ba Ge Ba Ba O O O O O", "tags": "000000101001100110010111001110000001011111110011010100101011101010111111111211222211112211212122112222211112221211221211111121212122122122112222111111111111111111", "positions_angstrom": [[5.554, 1.892, 5.977], [6.562, 4.452, 5.468], [10.26, 9.547, 7.414], [0.335, 1.472, 8.533], [4.855, 10.169, 7.341], [3.696, 0.195, 5.0], [8.208, 4.071, 9.425], [0.95, 10.071, 5.087], [3.834, 7.32, 13.456], [6.982, 8.707, 7.442], [5.445, 3.518, 6.271], [5.304, 1.556, 15.644], [3.027, 0.618, 11.612], [2.313, 3.588, 5.904], [0.058, 5.784, 7.68], [3.469, 7.597, 9.396], [1.029, 5.033, 12.788], [0.138, 5.9, 6.065], [1.889, 1.726, 8.137], [4.63, 6.846, 12.184], [4.656, 7.613, 8.246], [2.174, 6.933, 8.715], [4.171, 0.428, 15.951], [7.162, 3.708, 11.793], [2.177, 0.62, 5.461], [10.296, 10.442, 8.743], [2.637, 0.84, 16.034], [1.935, 2.93, 11.366], [9.851, 3.488, 11.454], [8.821, 9.131, 5.384], [3.919, 3.954, 5.813], [5.776, 3.847, 7.861], [0.394, 7.495, 5.715], [2.238, 0.575, 7.069], [6.264, 9.827, 5.201], [6.648, 8.802, 10.866], [7.304, 8.705, 5.829], [3.339, 2.269, 11.912], [0.79, 6.163, 9.051], [4.395, -0.961, 15.05], [9.028, 10.293, 9.736], [5.985, 5.147, 9.952], [3.306, 9.132, 9.864], [0.88, 4.144, 11.493], [7.601, 5.665, 5.911], [6.919, 4.729, 8.665], [9.034, 10.105, 11.408], [5.853, 7.898, 11.938], [7.612, 5.646, 7.533], [3.742, 6.811, 10.798], [9.173, 5.46, 5.464], [9.476, 8.488, 11.757], [2.057, 3.175, 7.452], [10.387, 9.056, 5.871], [1.022, 10.008, 9.83], [5.102, 0.3, 5.857], [5.667, 4.226, 11.288], [5.566, 8.991, 8.207], [1.026, 4.966, 10.07], [2.538, 0.016, 10.185], [8.516, 4.246, 11.024], [7.103, 7.134, 5.374], [5.164, 5.313, 12.397], [1.957, 2.213, 5.038], [9.036, 7.283, 10.738], [1.336, 4.87, 5.555], [5.829, 9.525, 9.7], [7.653, 7.781, 10.085], [4.626, 3.006, 11.098], [10.279, 7.222, 9.736], [2.912, 1.338, 9.295], [7.405, 9.932, 11.735], [5.716, 1.941, 17.971], [4.546, 0.191, 17.525], [5.311, 6.94, 15.778], [2.106, 6.222, 21.732], [9.069, 5.984, 19.572], [9.008, 3.422, 19.348], [9.106, 4.856, 23.208], [10.857, 3.557, 22.837], [5.609, 0.972, 21.735], [5.609, 4.853, 23.204], [10.77, 4.602, 19.184], [9.135, 0.705, 19.552], [2.092, 7.09, 17.904], [9.012, 7.236, 17.902], [7.355, 8.805, 22.834], [7.359, 3.56, 22.835], [9.205, 2.459, 15.639], [7.354, -0.668, 19.1], [7.355, 7.333, 21.442], [2.011, 3.445, 19.228], [2.106, 0.971, 21.736], [2.046, 8.631, 19.218], [2.105, 7.662, 23.257], [9.104, -0.396, 23.211], [5.628, 7.128, 17.946], [10.863, -0.478, 19.06], [10.854, 8.807, 22.835], [3.857, 2.082, 21.45], [10.857, 2.083, 21.449], [9.103, 7.662, 23.254], [5.61, 2.413, 23.261], [2.068, 5.939, 19.601], [9.353, 7.349, 15.636], [5.621, 3.392, 19.453], [7.406, 0.694, 17.62], [5.603, -0.397, 23.207], [10.857, 7.332, 21.445], [3.856, 7.334, 21.445], [3.807, 5.774, 17.718], [9.106, 6.221, 21.73], [3.821, 4.406, 19.193], [2.319, 7.028, 15.668], [5.606, 6.221, 21.73], [3.858, 3.557, 22.837], [2.193, 0.662, 19.431], [2.107, 4.852, 23.205], [5.622, 5.924, 19.582], [7.321, 4.535, 19.131], [1.906, 3.392, 15.8], [3.92, 2.934, 17.648], [1.896, 2.287, 17.465], [10.646, 3.406, 17.577], [9.107, 2.414, 23.261], [9.132, 8.705, 19.254], [10.854, 4.804, 21.249], [3.799, 8.298, 17.404], [9.107, 0.97, 21.736], [5.644, 0.699, 19.634], [2.106, 2.41, 23.264], [3.849, -0.445, 21.25], [7.225, 3.236, 17.478], [3.856, 4.806, 21.25], [10.852, -0.446, 21.251], [3.804, -0.753, 19.162], [5.606, 7.661, 23.258], [7.354, -0.445, 21.25], [9.038, 2.08, 17.685], [5.548, 8.633, 19.332], [2.103, -0.398, 23.209], [7.358, 4.805, 21.247], [7.359, 2.084, 21.447], [3.855, 8.808, 22.835], [8.743, 5.84, 11.42], [9.681, 0.668, 12.312], [7.129, 8.324, 14.732], [1.356, 7.566, 12.93], [3.838, 7.889, 15.547], [10.796, 8.666, 17.336], [10.362, 4.754, 15.384], [10.793, 0.864, 17.53], [0.946, 9.276, 14.533], [7.548, 1.501, 14.292], [10.195, 8.964, 15.669], [4.101, 4.215, 15.258], [0.956, 1.338, 14.173], [7.375, 5.938, 17.609], [10.804, 6.053, 17.67], [3.543, 2.43, 13.444], [8.899, -0.455, 15.258], [7.274, 8.419, 17.49]]}, "run_times": ["melt and quench of 2 cells with the learned potential PET-MAD, 64 runs (162 atoms): 2,371 to 5,927 s each on 4 vCPUs (AMD EPYC, Intel Xeon).", "r²SCAN relaxation, 126 runs (162 atoms): 121 to 983 s each on 16 vCPUs (AMD EPYC, Intel Xeon).", "HSE06 single point, 4 runs (162 atoms): 377 to 1,024 s each on 16 vCPUs (AMD EPYC, Intel Xeon).", "r²SCAN relaxation (162 atoms): 635 s on 16 vCPUs (AMD EPYC)."]}